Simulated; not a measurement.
{"formula": "Ca2ZrPt3Ge4", "space_group": "P-4m2", "property": "relaxed structure and formation energy", "method": {"name": "r²SCAN", "program": "our DFT code", "known_error": "On alloys and other crystals with few anions or none in our tests, it missed measured formation enthalpies by 0.05 eV per atom and volumes by 1.5% on average. Its competing phases and elements may have used any of our builds. Put on one zero, their energies agreed within 0.13 meV per atom in nine of ten, but about one magnetic run in fifty ended in another state."}, "notes": ["A learned potential took the relaxation's first steps, and DFT finished it. No distortion of lower symmetry was looked for, except any that an order of spins or orbitals brings, so the crystal may be unstable against one.", "The values with spin–orbit coupling rest on a further run, with no atom moved. All the others leave it out. In our tests on six compounds, our DFT code and VASP differed by 0.01 eV per atom on average in the coupling's effect on the formation energy.", "The hull is built from a list of measured and predicted phases of these elements, in the same method. Most of those were relaxed by a learned potential and then loosely by DFT, which in a few left the potential's cell as it was.", "In our tests the cohesive energies of 22 transition metals missed by 0.4 eV per atom on average, and a compound carries its elements' errors in proportion.", "The states at the Fermi level are averaged over about 0.1 eV.", "A label such as Pt1 counts that element's sites, in the structure's order.", "Our list of phases has no other structure of this formula, so none was compared."], "values": {"formation_energy_eV_per_atom": -0.836, "energy_above_hull_meV_per_atom": 110, "cohesive_energy_eV_per_atom": 5.08, "band_gap_eV": 0.0, "states_at_fermi_level_per_eV_per_atom": 0.37, "unenhanced_sommerfeld_coefficient_mJ_per_K2_per_mol_of_atoms": 0.88, "density_g_per_cm3": 8.83, "volume_Å3_per_atom": 19.69, "magnetic_order": "none", "formation_energy_with_spin_orbit_eV_per_atom": -0.825, "band_gap_with_spin_orbit_eV": 0.0, "states_at_fermi_level_with_spin_orbit_per_eV_per_atom": 0.37, "dimensions_of_bonding": 3, "is_polar": false, "nearest_neighbours_Å": {"Pt–Ge": 2.5, "Zr–Ge": 2.7, "Ca–Ge": 3.2}, "neighbours": {"Ca": "8 Ge (4 at 3.20 and 4 at 3.41 Å), 6 Pt (4 at 3.26 and 2 at 3.56 Å) and 2 Zr at 3.56 Å", "Zr": "4 Ge at 2.70 Å, 4 Pt at 2.98 Å and 4 Ca at 3.56 Å", "Pt1": "4 Ge at 2.70 Å, 4 Zr at 2.98 Å and 4 Ca at 3.56 Å", "Pt2": "5 Ge at 2.50 Å and 4 Ca at 3.26 Å", "Ge1 and Ge2": "4 Pt at 2.50 Å, 4 Ge at 2.98 Å and 4 Ca at 3.41 Å [distorted cuboctahedron]", "Ge3": "3 Pt (1 at 2.50 and 2 at 2.70 Å), 2 Zr at 2.70 Å and 4 Ca at 3.20 Å"}, "lowest_mixture_of_other_formulas": [{"formula": "CaPtGe2", "space_group": "Immm", "share_of_atoms": 0.4, "formation_energy_eV_per_atom": -0.787, "structure_is_from": "the Materials Project"}, {"formula": "CaPtGe", "space_group": "Pnma", "share_of_atoms": 0.3, "formation_energy_eV_per_atom": -0.979, "structure_is_from": "the Materials Project"}, {"formula": "ZrPtGe", "space_group": "F-43m", "share_of_atoms": 0.3, "formation_energy_eV_per_atom": -1.122, "structure_is_by_analogy": true}], "energy_above_that_mixture_meV_per_atom": 110}, "structure": {"cell": {"a": 4.212, "c": 11.099}, "sites": [["Ca", "2g", 0, 0.5, 0.2582], ["Zr", "1a", 0, 0, 0], ["Pt", "1b", 0.5, 0.5, 0], ["Pt", "2g", 0, 0.5, 0.6221], ["Ge", "1c", 0.5, 0.5, 0.5], ["Ge", "1d", 0, 0, 0.5], ["Ge", "2g", 0, 0.5, 0.8476]], "relaxed_in": "r²SCAN", "before_relaxation": {"source": "a calculated one from the Alexandria database", "space_group": "P-4m2", "cell": {"a": 4.248, "c": 11.188}, "sites": [["Ca", "2g", 0, 0.5, 0.255], ["Zr", "1a", 0, 0, 0], ["Pt", "1b", 0.5, 0.5, 0], ["Pt", "2g", 0, 0.5, 0.6238], ["Ge", "1c", 0.5, 0.5, 0.5], ["Ge", "1d", 0, 0, 0.5], ["Ge", "2g", 0, 0.5, 0.8488]]}}, "notes_on_the_results": {"notes": ["The formation energy is relative to fcc Ca, ω-Zr (lower in r²SCAN than its usual form), fcc Pt and diamond Ge.", "The ZrPtGe in the mixture lies 58 meV per atom below a measured form, which is in space group Pnma (COD 8103046).", "No lower state came from starting with parallel spins."]}, "run_times": {"relaxation_and_ground_state": ["The learned potential PET-MAD, first guess at the structure, which DFT may not use (10 atoms): 9 s on 4 vCPUs (Intel Xeon).", "Our DFT code, r²SCAN single point, 5 runs (10 atoms): from 15 s (196 k-points, light settings) to 31 s (432 k-points) on 4 vCPUs (Intel Xeon), summing to 2.0 min.", "Our DFT code, r²SCAN relaxation, 2 runs (10 atoms): 21 s (196 k-points, 5 steps) and 21 s (432 k-points, 4 steps) on 16 vCPUs (Intel Xeon).", "Our DFT code, r²SCAN single point with band energies (10 atoms, 256 k-points, bands at 121 k-points): 17 s on 16 vCPUs (Intel Xeon).", "Our DFT code, r²SCAN single point with density of states (10 atoms, 147 k-points, 1,176-point k-mesh for the density of states): 9 s on 16 vCPUs (AMD EPYC).", "Our DFT code, r²SCAN+SOC single point with density of states (10 atoms, 147 k-points, 1,176-point k-mesh for the density of states): 39 s on 16 vCPUs (Intel Xeon).", "Together these used 37 vCPU-minutes."]}}